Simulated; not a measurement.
{"formula": "Zn12Al17", "space_group": "I-43m", "property": "electric field gradients and quadrupole couplings", "method": {"name": "r²SCAN", "program": "dft", "known_error": "In our tests on 74 crystals, 83 quadrupole couplings of various elements lay typically 10% from the measured ones, and within 25% four times in five, though small ones can be far off."}, "notes": ["The gradients are for atoms at rest. Vzz is the tensor's principal value of largest size. A coupling is the size of eQVzz/h, for the isotope's tabulated quadrupole moment Q (Stone, IAEA, INDC(NDS)-0833, 2021). A site's number counts its element's sites in the structure's order."], "caution": "Some of these results are doubtful; see the notes after them.", "values": {"sites": {"Zn": {"Vzz_1e21_V_per_m2": 0.83, "asymmetry": 0.38, "isotope": "67Zn", "quadrupole_coupling_size_MHz": 2.46, "highest_NQR_line_MHz": 0.719}, "Al1": {"Vzz_1e21_V_per_m2": 0.0}, "Al2": {"Vzz_1e21_V_per_m2": -0.5, "asymmetry": 0.0, "Vzz_axis": "along ⟨111⟩ (towards a neighbouring Al)", "isotope": "27Al", "quadrupole_coupling_size_MHz": 1.79, "highest_NQR_line_MHz": 0.536}, "Al3": {"Vzz_1e21_V_per_m2": -1.23, "asymmetry": 0.35, "Vzz_axis": "at 16° to its shortest bond (to Zn)", "isotope": "27Al", "quadrupole_coupling_size_MHz": 4.35, "highest_NQR_line_MHz": 1.27}}}, "structure": {"cell": {"a": 9.654}, "sites": [["Zn", "24g", 0.0938, 0.0938, 0.2844], ["Al", "2a", 0, 0, 0], ["Al", "8c", 0.3335, 0.3335, 0.3335], ["Al", "24g", 0.1413, 0.1413, 0.5467]], "relaxed_in": "r²SCAN", "starting_structure": "a calculated one from the Alexandria database"}, "ground_state": {"method": "r²SCAN", "program": "dft", "energy_above_hull_meV_per_atom": 61, "magnetic_order": "none"}, "notes_on_the_results": {"notes": ["By Löwdin's projections, Al2's p orbital along the axis of Vzz holds 0.83 electrons, and the two across it 0.82 each on average; Al3's p orbital along the axis of Vzz holds 0.89 electrons, and the two across it 0.79 each on average. These counts move charge from anions to cations, so they compare only between sites with like neighbours, and to about 0.03 electron. In our tests an imbalance of under 0.2 electron followed the gradient poorly.", "At Zn, a coarser mesh of k-points may change the gradient by up to a quarter, or by 0.04 × 10²¹ V/m² where it is small."]}, "run_times": {"this_property": ["r²SCAN single point with electric field gradients (29 atoms, 6×6×6 k-mesh): 7 s on 16 vCPUs (AMD EPYC).", "r²SCAN single point with electric field gradients (29 atoms, 5×5×5 k-mesh): 26 s on 4 vCPUs (Intel Xeon).", "r²SCAN single point (29 atoms, 6×6×6 k-mesh): 21 s on 16 vCPUs (Intel Xeon).", "Together these used 9.2 vCPU-minutes."]}}